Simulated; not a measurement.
{"formula": "Tl3CeSc2S6", "space_group": "C2/m", "property": "band gap", "method": {"name": "HSE06, without phonons or spin–orbit coupling", "program": "dft", "known_error": "We have no test on such magnets, and in our tests on 44 magnetic insulators of 3d metals HSE06 missed the measured gap by 0.7 eV on average."}, "notes": ["The least direct gap is taken within one spin.", "Spin–orbit coupling, which is left out, splits a partly filled f shell, and may change this gap markedly.", "Coordinates of k are in the reciprocal axes of the conventional cell.", "The remaining notes are on the crystal's structure and ground state.", "r²SCAN leaves the 4f electron of trivalent Ce at the Fermi level, which can make an insulator a metal. A partly filled 4f shell has several states in r²SCAN, and a calculation can end in one that is up to 0.1 eV per atom above the lowest.", "r²SCAN+rVV10 can choose the wrong magnetic order, or give one to a crystal that really has none."], "caution": "The crystal's structure or ground state is in some doubt; see the notes after the results.", "structure": {"cell": {"a": 6.793, "b": 11.73, "c": 7.744, "beta": 106.91}, "sites": [["Tl", "2a", 0, 0, 0], ["Tl", "4g", 0, 0.3384, 0], ["Ce", "2d", 0, 0.5, 0.5], ["Sc", "4h", 0, 0.1666, 0.5], ["S", "4i", 0.2066, 0, 0.6913], ["S", "8j", 0.2443, 0.3213, 0.6971]], "relaxed_in": "r²SCAN+rVV10", "starting_structure": "a calculated one from the Alexandria database"}, "values": {"band_gap_eV": 1.71, "gap_type": "between opposite spins", "valence_top_at": "zone-boundary point k = (0, 0, 0.5)", "conduction_bottom_at": "zone-boundary point k = (0, 1, 0)", "least_direct_gap_eV": 2.19, "least_direct_gap_at": "zone-boundary point k = (0, 0, 0.5)", "band_gap_with_spin_orbit_eV": null}, "ground_state": {"method": "r²SCAN+rVV10", "program": "dft", "energy_above_hull_meV_per_atom": 20, "band_gap_eV": 0.52, "band_gap_with_spin_orbit_eV": 0.4, "magnetic_order": "ferromagnetic", "kind_of_order_is_decided_in_this_method": false}, "notes_on_the_results": {"notes": ["The valence top is in the majority spin, and the conduction bottom in the other.", "HSE06 with spin–orbit coupling isn't set up here for magnets. The change that the coupling makes in r²SCAN+rVV10 would leave a gap of 1.60 eV, but what it does to this partly filled shell there needn't hold in HSE06.", "The remaining notes are on the crystal's structure and ground state.", "The magnetic order is undecided, since the lowest states are too close to rank with confidence."]}, "run_times": {"this_property": ["HSE06 single point with band energies (12 atoms, 3×3×3 k-mesh, bands at 5 k-points, spin-polarised): 2.4 min on 16 vCPUs (AMD EPYC)."]}}